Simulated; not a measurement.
{"formula": "WO2", "space_group": "P4_2/mnm", "property": "Bader charges", "method": {"name": "r²SCAN+U (U = 3 eV on W), with Bader's analysis of the density", "program": "our DFT code", "known_error": "In our tests on over 100 crystals, our DFT code's and VASP's mean charges of an element differed by 0.01 e in the median, and by about 0.3 e at most, in perchlorates, where our DFT code's match a calculation with all the electrons."}, "notes": ["A Bader charge is not an oxidation state: in a salt it's usually smaller, and in an alloy it also counts how the atoms share the space.", "Our own script averages the atoms' charges, and gives any maximum of the density on a bond between two like atoms of a non-metal or metalloid to those atoms.", "Electrons between the atoms, as in an electride, count as an atom's unless the density has a maximum there.", "The values leave out spin–orbit coupling.", "The remaining notes are on the crystal's structure and ground state.", "The magnetic orders were compared without spin–orbit coupling, which is strong on W, and can change which is lowest.", "r²SCAN+U can choose the wrong magnetic order, or give one to a crystal that really has none."], "caution": "The crystal's structure or ground state is in some doubt; see the notes after the results.", "structure": {"cell": {"a": 4.649, "c": 3.243}, "sites": [["W", "2a", 0, 0, 0], ["O", "4f", 0.3038, 0.3038, 0]], "relaxed_in": "r²SCAN+U (U = 3 eV on W)", "starting_structure": "a calculated one from the Materials Project"}, "values": {"mean_charges_e": {"W": 2.52, "O": -1.26}, "mean_basin_volumes_Å3": {"W": 11.3, "O": 11.9}}, "ground_state": {"method": "r²SCAN+U", "program": "our DFT code", "energy_above_hull_meV_per_atom": 0, "magnetic_order": "ferromagnetic"}, "notes_on_the_results": {"notes": ["The remaining notes are on the crystal's structure and ground state.", "Two compounds that might be among its lowest competing phases, W₈O₂₁ (from the Materials Project, space group Pbam, with 116 atoms in its primitive cell) and W₂₅O₇₃ (from the Materials Project, space group P2/c, with 196 atoms in its primitive cell), went uncalculated, so the energy above the hull may be too low.", "The lowest calculated mixture of competing phases rests on the fitted energy of W, with which that metal's compounds are usually off by 0.1 eV for each of its atoms, and seldom by over 0.3. Alloys and other metal-rich compounds of W are left out in r²SCAN+U, and one of them might lower the mixture.", "The crystal comes out as a metal with its U, which suits insulators: a U favours moments, and an order of charges or orbitals that would open a gap can be missed.", "A U works against bonds between atoms of Mo or W, and favours moments in their place: in our tests with r²SCAN, it removed the pairs of MoO₂'s measured structure, and took the real La₂Mo₂O₇ from 9 to 67 meV per atom above the hull. Here such atoms have moments and lie near enough to bond, so those moments, the structure and any gap may be false, and the crystal may seem more stable than it is."]}, "run_times": {"this_property": ["Our DFT code, r²SCAN+U single point with Bader charges (6 atoms, 1,440 k-points, spin-polarised): 23 s on 4 vCPUs (AMD EPYC)."]}}